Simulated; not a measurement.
{"material": "amorphous SiO₂/largely crystalline HfO₂ with an oxide layer of 50% Ge and 50% Ho", "family": "dipole layers between amorphous silica and largely crystalline hafnia", "design": {"dopant": "Ho", "codopant": "Ge", "share": 50}, "added_cations_1e14_per_cm2": {"Ge": 3.63, "Ho": 3.63}, "method": "Learned potentials made this structure. NEP89 quenched the two films, and PET-MAD relaxed them, and then, with every mass set to 25 u, melted the middle of the stack at 5000 K, held it at 3200 K for 4.5 ps, cooled it to 1400 K in 9 ps and then to 100 K, and relaxed it. r²SCAN in our DFT code at 500 eV (PAW, Γ point, dipole correction) then relaxed it for up to 12 steps, towards 0.12 eV/Å. Atoms tagged 0 stayed where the potentials put them, and those tagged 2 moved as one body. The undoped stacks' and crystalline oxides' values were calculated beforehand in our DFT code, with the same PAW files. A threshold shift is the vacuum step of a blank, which is the same stack with a layer of HfO₂, less this stack's. The learned potential is poor for open 4f shells, so it melted Y in place of Ho, and only the DFT relaxation tells the two apart. There Ho is trivalent, with its 4f electrons held in the core, so their levels are left out of the gap.", "check_against_measurements": "This method missed its check: for six elements, differences between mean shifts were 0.32 V off, where 0.25 was allowed and predicting no change gives 0.44. That supports a large change's direction, and not its size. The other quantities are unchecked. No measured shift was compared for Ge. No measured shift was compared for Ho.", "limits": "There is no silicon channel, gate metal or fixed charge, and the layer was put at the interface by hand. The potentials have no explicit long-range electrostatics. PET-MAD's energies favour large dipoles more than r²SCAN's do, so it probably exaggerates differences between layers. The slab's free faces can set its gap. The melt's height is fixed by an assumed volume for each oxide, which the added thickness mostly repeats.", "note": "This is one small glass. Its step scatters from glass to glass by 0.6 to 1.2 V, depending on the layer, so only the mean of many is a prediction. A state's shares are as our DFT code divides it among the atoms, and another division would give other shares.", "caution": "Some of these results are doubtful; see the notes after them.", "zero_of_the_shifts": "The blank only adds HfO₂ to HfO₂, which should shift nothing, yet its vacuum step lies 0.26 ± 0.05 V from that of the stack with no layer, for an unknown cause. So the zero of these shifts is unsure by about that much, and those from the blank were mostly more negative than the measured ones. This layer's mean shift is negative from the blank and positive from the stack with no layer, so the calculation doesn't show which way it moves a threshold.", "threshold_shift_of_all_cells_V": {"mean": -0.225, "standard_error": 0.069, "cells": 126, "mean_from_the_stack_with_no_layer": 0.033}, "r2SCAN": {"vacuum_step_hafnia_less_silica_eV": -1.396, "slab_gap_eV": 3.429, "highest_filled_state_shares": {"O": 0.96, "Si": 0.04, "Hf": 0.0, "Ge": 0.0, "Ho": 0.01}, "lowest_empty_state_shares": {"O": 0.54, "Si": 0.01, "Hf": 0.2, "Ge": 0.16, "Ho": 0.09}, "threshold_shift_V": 0.031, "largest_force_left_eV_per_angstrom": 0.068, "dopants": {"Ge": {"effective_coordination_number": 4.13, "oxygen_bond_angstrom": 1.774, "share_of_its_oxygens_on_Si": 0.12, "share_of_its_oxygens_on_Hf": 0.56}, "Ho": {"effective_coordination_number": 4.86, "oxygen_bond_angstrom": 2.219, "share_of_its_oxygens_on_Si": 0.52, "share_of_its_oxygens_on_Hf": 0.33}}, "Si_O_Si_bridges": 43, "oxygens_on_one_Si": 10, "O_O_bonds": 0}, "structure_from_the_learned_potentials": {"cell_angstrom": [10.5, 10.5, 29.0], "elements": "O O O O O Si Si O Si Si Si Si O O O O O O Si O O O Si O Si Si O Si Si O O O O O O Si O O O O Si O O O O Si Si Si O O O Si Si Si O O O O O O O Si O O O Si O O Si Si O O Hf O O O Hf Hf O O O O Hf O O Hf O O Hf O Hf O O O Hf O O O O O Hf Hf O O O O O O O Hf O O O O O O O Hf Hf Hf Hf O O O O O Hf O O Hf Hf O O Hf Hf O O Hf Hf O Hf Hf O O O O Ge Ho Ge O O O O Ho O O O O O Ge Ho O O Ho Ge O", "tags": "0001110111010010110000111011001110100011000101001010110000100111100011111221121121211121112222111222211222222112111211222111222222121121121112211111111111111111111111", "positions_angstrom": [[0.65, 7.372, 8.524], [7.923, 1.244, 8.753], [8.606, 9.774, 5.74], [2.572, 1.761, 13.686], [2.042, 9.693, 13.098], [8.401, 6.273, 9.59], [7.054, 9.508, 6.182], [7.409, 5.894, 10.879], [8.56, 2.694, 9.066], [6.628, 4.436, 10.787], [3.577, 5.791, 7.115], [2.196, 8.545, 14.23], [9.646, 9.429, 8.047], [1.666, 3.479, 5.188], [9.094, 7.671, 10.052], [0.365, 2.667, 7.286], [6.971, 2.102, 16.496], [3.699, 5.247, 11.892], [6.63, 6.561, 6.918], [2.725, 1.775, 6.809], [2.504, 6.864, 6.516], [7.392, 6.573, 8.362], [2.477, 0.629, 12.506], [1.38, 1.141, 11.422], [6.243, 2.884, 13.362], [6.426, 0.661, 8.49], [5.676, 0.621, 9.933], [8.17, 2.068, 15.464], [10.016, 9.482, 6.479], [9.395, 3.806, 5.415], [10.012, 2.091, 9.744], [9.455, 5.101, 9.421], [9.668, 2.253, 16.144], [0.58, 0.2, 6.296], [6.28, 1.472, 12.508], [1.262, 1.297, 7.299], [8.175, 3.65, 7.728], [7.003, 2.709, 5.489], [6.465, 4.234, 12.412], [5.261, 4.637, 9.955], [0.353, 3.848, 6.139], [1.536, 0.612, 8.728], [5.041, 6.431, 7.206], [3.923, 0.31, 11.839], [3.737, 4.37, 6.369], [2.352, 5.631, 12.756], [5.783, 1.675, 5.798], [3.136, 2.977, 5.804], [7.63, 2.965, 14.211], [4.432, 2.27, 5.071], [2.379, 4.453, 13.969], [7.929, 3.869, 6.141], [3.877, 4.084, 10.705], [0.575, 0.821, 10.058], [6.676, 9.743, 7.755], [6.801, 7.912, 6.013], [5.627, 1.62, 7.432], [6.175, 0.134, 5.356], [1.119, 5.683, 11.771], [0.434, 5.36, 6.756], [0.163, 8.031, 6.063], [10.18, 8.565, 9.28], [0.116, 9.741, 10.311], [7.61, 3.288, 10.258], [2.361, 7.027, 13.645], [0.928, 6.899, 6.969], [2.892, 5.455, 8.546], [7.207, 5.324, 6.031], [5.142, 1.231, 11.336], [3.22, 3.06, 14.429], [2.484, 3.535, 10.21], [9.382, 6.392, 14.037], [10.126, 2.454, 18.561], [1.514, 0.049, 21.916], [10.258, 8.154, 23.926], [6.705, 6.33, 20.274], [6.903, 7.496, 18.546], [3.261, 1.465, 22.4], [8.752, 0.819, 18.197], [10.29, 1.24, 20.27], [6.762, 0.095, 23.871], [3.35, 8.84, 15.285], [10.259, 6.714, 22.403], [5.674, 5.777, 18.017], [4.826, 3.074, 14.141], [8.37, 4.862, 19.857], [5.009, 7.828, 22.113], [3.047, 9.091, 20.301], [1.405, 10.342, 19.776], [4.892, 3.104, 18.268], [5.01, 9.302, 23.501], [8.521, 5.3, 21.917], [3.26, 0.096, 23.873], [8.507, 7.826, 22.115], [3.072, 2.244, 17.98], [3.235, 1.08, 19.84], [8.384, 3.424, 18.375], [6.756, 8.154, 23.929], [5.01, 2.58, 22.109], [6.762, 5.344, 23.872], [5.01, 4.051, 23.5], [1.521, 4.896, 19.864], [8.597, 8.702, 18.276], [10.263, 5.345, 23.876], [3.26, 5.346, 23.874], [3.261, 8.156, 23.927], [8.521, 0.048, 21.917], [1.512, 5.298, 21.917], [10.262, 0.094, 23.874], [10.249, 7.522, 18.638], [10.238, 3.898, 20.039], [8.511, 2.577, 22.114], [3.418, 6.455, 20.214], [1.029, 0.967, 18.008], [1.503, 8.771, 18.318], [1.51, 7.827, 22.116], [1.768, 6.324, 18.408], [4.656, 9.703, 16.537], [3.259, 6.716, 22.402], [6.758, 6.715, 22.403], [1.511, 9.301, 23.502], [8.523, 6.241, 18.413], [6.644, 3.746, 20.067], [3.197, 3.868, 19.942], [5.015, 0.052, 21.916], [10.262, 2.904, 23.924], [8.511, 9.3, 23.502], [6.759, 2.906, 23.926], [1.513, 2.577, 22.112], [1.513, 4.05, 23.501], [8.453, 10.152, 19.815], [3.263, 2.905, 23.926], [10.241, 9.144, 20.067], [4.996, 4.807, 19.744], [6.76, 1.467, 22.401], [10.362, 6.427, 20.282], [8.519, 0.552, 14.798], [8.514, 4.05, 23.501], [4.919, 10.079, 19.848], [6.805, 1.068, 20.257], [6.686, 2.184, 18.462], [10.262, 1.464, 22.4], [5.012, 5.301, 21.915], [1.355, 3.64, 18.056], [6.096, 7.899, 16.626], [2.886, 3.164, 16.012], [9.88, 7.499, 15.215], [1.811, 5.176, 16.345], [2.896, 7.758, 19.047], [4.386, 8.474, 18.348], [0.7, 8.717, 14.976], [0.032, 6.699, 16.617], [5.62, 0.311, 18.135], [7.381, 6.345, 13.294], [8.722, 8.762, 15.695], [6.677, 8.987, 19.941], [3.408, 0.692, 16.859], [7.313, 8.494, 13.321], [5.982, 10.235, 15.187], [5.336, 6.287, 16.301], [1.124, 5.083, 9.717], [3.632, 6.117, 16.263], [6.235, 5.725, 14.957], [10.141, 0.068, 16.411], [7.46, 9.571, 14.633], [4.575, 2.727, 11.298]]}, "structure_after_r2SCAN": {"cell_angstrom": [10.5, 10.5, 29.0], "elements": "O O O O O Si Si O Si Si Si Si O O O O O O Si O O O Si O Si Si O Si Si O O O O O O Si O O O O Si O O O O Si Si Si O O O Si Si Si O O O O O O O Si O O O Si O O Si Si O O Hf O O O Hf Hf O O O O Hf O O Hf O O Hf O Hf O O O Hf O O O O O Hf Hf O O O O O O O Hf O O O O O O O Hf Hf Hf Hf O O O O O Hf O O Hf Hf O O Hf Hf O O Hf Hf O Hf Hf O O O O Ge Ho Ge O O O O Ho O O O O O Ge Ho O O Ho Ge O", "tags": "0001110111010010110000111011001110100011000101001010110000100111100011111221121121211121112222111222211222222112111211222111222222121121121112211111111111111111111111", "positions_angstrom": [[0.65, 7.372, 8.524], [7.923, 1.244, 8.753], [8.606, 9.774, 5.74], [2.625, 1.371, 13.676], [1.955, 9.364, 12.949], [8.372, 6.227, 9.596], [7.054, 9.508, 6.182], [7.313, 5.764, 10.826], [8.601, 2.672, 9.049], [6.606, 4.265, 10.737], [3.577, 5.791, 7.115], [2.088, 8.182, 14.056], [9.646, 9.429, 8.047], [1.666, 3.479, 5.188], [9.06, 7.633, 10.052], [0.365, 2.667, 7.286], [6.873, 1.598, 16.333], [3.583, 4.944, 11.753], [6.63, 6.561, 6.918], [2.725, 1.775, 6.809], [2.504, 6.864, 6.516], [7.392, 6.573, 8.362], [2.478, 0.31, 12.447], [1.438, 1.008, 11.412], [6.209, 2.666, 13.322], [6.426, 0.661, 8.49], [5.645, 0.541, 9.894], [8.097, 1.667, 15.335], [10.016, 9.482, 6.479], [9.395, 3.806, 5.415], [10.044, 2.058, 9.739], [9.443, 5.077, 9.406], [9.585, 1.786, 16.05], [0.58, 0.2, 6.296], [6.228, 1.277, 12.446], [1.262, 1.297, 7.299], [8.175, 3.65, 7.728], [7.003, 2.709, 5.489], [6.391, 4.004, 12.346], [5.241, 4.276, 9.894], [0.353, 3.848, 6.139], [1.536, 0.612, 8.728], [5.041, 6.431, 7.206], [3.929, -0.034, 11.793], [3.737, 4.37, 6.369], [2.243, 5.238, 12.65], [5.783, 1.675, 5.798], [3.136, 2.977, 5.804], [7.608, 2.691, 14.157], [4.432, 2.27, 5.071], [2.325, 4.075, 13.876], [7.929, 3.869, 6.141], [3.808, 3.78, 10.585], [0.588, 0.775, 10.055], [6.676, 9.743, 7.755], [6.801, 7.912, 6.013], [5.627, 1.62, 7.432], [6.175, 0.134, 5.356], [0.998, 5.193, 11.684], [0.434, 5.36, 6.756], [0.163, 8.031, 6.063], [10.151, 8.53, 9.276], [0.1, 9.704, 10.301], [7.7, 3.212, 10.284], [2.209, 6.669, 13.462], [0.928, 6.899, 6.969], [2.892, 5.455, 8.546], [7.207, 5.324, 6.031], [5.063, 1.01, 11.32], [3.205, 2.716, 14.367], [2.484, 3.296, 9.878], [9.274, 6.05, 13.835], [9.991, 1.886, 18.412], [1.364, -0.597, 21.745], [10.108, 7.509, 23.755], [6.561, 5.706, 20.095], [6.774, 6.907, 18.391], [3.111, 0.82, 22.228], [8.655, 0.211, 17.995], [10.129, 0.607, 20.099], [6.612, -0.55, 23.7], [3.272, 8.426, 15.081], [10.109, 6.068, 22.232], [5.506, 5.214, 17.832], [4.808, 2.817, 14.126], [8.225, 4.265, 19.692], [4.859, 7.183, 21.941], [2.908, 8.475, 20.168], [1.277, 9.748, 19.608], [4.761, 2.534, 18.116], [4.86, 8.656, 23.33], [8.371, 4.655, 21.746], [3.11, -0.549, 23.701], [8.357, 7.181, 21.944], [2.911, 1.726, 17.838], [3.103, 0.474, 19.695], [8.244, 2.825, 18.242], [6.606, 7.509, 23.758], [4.86, 1.934, 21.938], [6.612, 4.699, 23.7], [4.86, 3.406, 23.329], [1.351, 4.307, 19.69], [8.443, 8.108, 18.119], [10.113, 4.7, 23.705], [3.11, 4.701, 23.703], [3.111, 7.511, 23.756], [8.371, -0.597, 21.746], [1.362, 4.653, 21.746], [10.112, -0.551, 23.703], [10.1, 6.956, 18.48], [10.095, 3.28, 19.913], [8.36, 1.932, 21.943], [3.276, 5.847, 20.027], [0.929, 0.424, 17.86], [1.38, 8.2, 18.16], [1.36, 7.181, 21.945], [1.602, 5.761, 18.251], [4.569, 9.212, 16.378], [3.109, 6.071, 22.23], [6.608, 6.07, 22.232], [1.36, 8.656, 23.331], [8.398, 5.639, 18.239], [6.494, 3.143, 19.901], [3.026, 3.263, 19.726], [4.865, -0.593, 21.745], [10.112, 2.259, 23.752], [8.361, 8.655, 23.33], [6.608, 2.26, 23.754], [1.363, 1.932, 21.941], [1.363, 3.405, 23.33], [8.314, 9.56, 19.633], [3.112, 2.259, 23.755], [10.107, 8.534, 19.887], [4.852, 4.203, 19.56], [6.609, 0.822, 22.23], [10.207, 5.808, 20.105], [8.435, 0.179, 14.607], [8.364, 3.405, 23.33], [4.775, 9.477, 19.683], [6.69, 0.465, 20.088], [6.537, 1.602, 18.298], [10.112, 0.818, 22.229], [4.861, 4.656, 21.744], [1.158, 3.12, 17.876], [5.972, 7.392, 16.504], [2.826, 2.782, 15.94], [9.8, 7.115, 15.036], [1.66, 4.708, 16.226], [2.76, 7.18, 18.88], [4.23, 7.934, 18.178], [0.605, 8.346, 14.823], [-0.086, 6.255, 16.416], [5.529, -0.269, 17.984], [7.267, 6.057, 13.2], [8.624, 8.369, 15.528], [6.531, 8.381, 19.788], [3.332, 0.214, 16.714], [7.208, 8.169, 13.135], [5.89, 9.789, 15.055], [5.159, 5.811, 16.148], [1.112, 4.889, 9.593], [3.447, 5.719, 16.126], [6.059, 5.335, 14.775], [9.996, -0.4, 16.262], [7.381, 9.215, 14.458], [4.344, 2.442, 11.35]]}, "notes_on_the_results": {"known_limit": "Where our DFT code holds a lanthanide's 4f shell in the core, it uses pslibrary's PAW files with an added f projector. That projector was set by agreement with VASP, so a repeat in VASP isn't wholly independent. "}, "run_times": ["melt and quench of 2 cells with the learned potential PET-MAD, 64 runs (166 atoms): 2,345 to 5,804 s each on 4 vCPUs (AMD EPYC, Intel Xeon).", "r²SCAN relaxation in our DFT code, 127 runs (166 atoms): 104 to 1,293 s each on 16 vCPUs (AMD EPYC, Intel Xeon).", "HSE06 single point in our DFT code, 4 runs (166 atoms): 643 to 992 s each on 16 vCPUs (AMD EPYC)."]}